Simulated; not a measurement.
{"material": "amorphous SiO₂/largely crystalline HfO₂ with an oxide layer of 75% Pb and 25% Sm", "family": "dipole layers between amorphous silica and largely crystalline hafnia", "design": {"dopant": "Pb", "codopant": "Sm", "share": 25}, "added_cations_1e14_per_cm2": {"Pb": 5.44, "Sm": 1.81}, "method": "Learned potentials made this structure. NEP89 quenched the two films, and PET-MAD relaxed them, and then, with every mass set to 25 u, melted the middle of the stack at 5000 K, held it at 3200 K for 4.5 ps, cooled it to 1400 K in 9 ps and then to 100 K, and relaxed it. r²SCAN in our DFT code at 500 eV (PAW, Γ point, dipole correction) then relaxed it for up to 12 steps, towards 0.12 eV/Å. Atoms tagged 0 stayed where the potentials put them, and those tagged 2 moved as one body. The undoped stacks' and crystalline oxides' values were calculated beforehand in our DFT code, with the same PAW files. A threshold shift is the vacuum step of a blank, which is the same stack with a layer of HfO₂, less this stack's. The learned potential is poor for open 4f shells, so it melted Y in place of Sm, and only the DFT relaxation tells the two apart. There Sm is trivalent, with its 4f electrons held in the core, so their levels are left out of the gap.", "check_against_measurements": "This method missed its check: for six elements, differences between mean shifts were 0.32 V off, where 0.25 was allowed and predicting no change gives 0.44. That supports a large change's direction, and not its size. The other quantities are unchecked. No measured shift was compared for Pb. No measured shift was compared for Sm.", "limits": "There is no silicon channel, gate metal or fixed charge, and the layer was put at the interface by hand. The potentials have no explicit long-range electrostatics. PET-MAD's energies favour large dipoles more than r²SCAN's do, so it probably exaggerates differences between layers. The slab's free faces can set its gap. The melt's height is fixed by an assumed volume for each oxide, which the added thickness mostly repeats.", "note": "This is one small glass. Its step scatters from glass to glass by 0.6 to 1.2 V, depending on the layer, so only the mean of many is a prediction. A state's shares are as our DFT code divides it among the atoms, and another division would give other shares.", "caution": "Some of these results are doubtful; see the notes after them.", "zero_of_the_shifts": "The blank only adds HfO₂ to HfO₂, which should shift nothing, yet its vacuum step lies 0.26 ± 0.05 V from that of the stack with no layer, for an unknown cause. So the zero of these shifts is unsure by about that much, and those from the blank were mostly more negative than the measured ones.", "threshold_shift_of_all_cells_V": {"mean": -0.701, "standard_error": 0.072, "cells": 126, "mean_from_the_stack_with_no_layer": -0.436}, "r2SCAN": {"vacuum_step_hafnia_less_silica_eV": -1.703, "slab_gap_eV": 3.499, "highest_filled_state_shares": {"O": 0.71, "Si": 0.01, "Hf": 0.03, "Pb": 0.24, "Sm": 0.0}, "lowest_empty_state_shares": {"O": 0.39, "Si": 0.01, "Hf": 0.04, "Pb": 0.54, "Sm": 0.02}, "threshold_shift_V": 0.437, "largest_force_left_eV_per_angstrom": 0.105, "dopants": {"Pb": {"effective_coordination_number": 3.46, "oxygen_bond_angstrom": 2.319, "share_of_its_oxygens_on_Si": 0.35, "share_of_its_oxygens_on_Hf": 0.75}, "Sm": {"effective_coordination_number": 4.33, "oxygen_bond_angstrom": 2.256, "share_of_its_oxygens_on_Si": 0.9, "share_of_its_oxygens_on_Hf": 0.2}}, "Si_O_Si_bridges": 43, "oxygens_on_one_Si": 11, "O_O_bonds": 0}, "structure_from_the_learned_potentials": {"cell_angstrom": [10.5, 10.5, 29.0], "elements": "O O Si O O O O O O Si Si O Si Si Si O O O Si O O O Si O O O Si Si O O Si O O O Si O Si O O Si O O O O O Si O Si O Si Si O O Si Si Si O O O O O Si O O O O Si Si O O O O Hf O O Hf Hf O O Hf O O O Hf O O O O O O O O O Hf O O O Hf Hf O O Hf O Hf O O Hf O Hf O Hf O O O Hf O Hf Hf O O O O O Hf Hf O Hf Hf Hf Hf O O O O O O Hf O O O O Hf O O Pb O O Pb O Sm O Pb Pb O O Pb O Pb O O Sm", "tags": "01111011100000101111101111100001011011100010001001100011011011101101010121122121111122211211222211222111122221212111122222112112111111221122222211111111111111111", "positions_angstrom": [[4.499, 5.243, 7.841], [1.799, 2.602, 9.645], [5.316, 5.139, 12.111], [2.218, 9.237, 16.428], [2.269, 9.717, 11.933], [5.368, 9.921, 7.671], [4.052, 5.562, 13.038], [10.15, 9.504, 11.437], [8.679, 5.635, 10.876], [0.792, 3.009, 8.492], [7.914, 2.068, 6.217], [8.447, 5.785, 8.35], [2.76, 0.124, 5.477], [0.438, 2.083, 5.707], [9.18, 6.535, 9.602], [2.792, 8.955, 5.063], [1.218, 5.297, 11.704], [0.34, 6.524, 9.557], [9.352, 8.255, 13.917], [8.765, 8.13, 9.698], [7.383, 9.574, 11.424], [0.823, 3.657, 5.322], [3.278, 8.905, 10.933], [5.9, 1.053, 9.658], [8.868, 0.475, 9.808], [7.512, 2.676, 10.649], [9.952, 4.477, 14.813], [3.788, 9.513, 7.864], [1.086, 4.467, 7.773], [6.609, 2.054, 5.212], [2.963, 7.455, 5.894], [2.518, 7.412, 11.015], [4.731, 3.863, 5.587], [5.584, 3.509, 12.161], [4.368, 4.783, 9.412], [4.02, 1.155, 5.058], [1.691, 6.094, 10.361], [8.91, 7.308, 12.701], [6.127, 9.608, 13.77], [8.201, 5.135, 6.893], [9.337, 1.757, 5.464], [6.716, 5.608, 6.324], [9.863, 2.2, 11.585], [8.079, 3.522, 6.921], [2.84, 0.066, 7.096], [6.01, 0.874, 8.086], [5.169, 5.663, 10.552], [5.057, 2.26, 5.744], [9.622, 5.495, 6.123], [8.968, 2.08, 10.215], [5.879, 2.321, 10.815], [3.342, 8.028, 7.371], [1.396, 0.926, 5.016], [5.08, 5.308, 6.312], [0.78, 9.722, 12.572], [8.286, 5.844, 12.428], [7.493, 1.018, 7.408], [0.669, 0.558, 13.429], [4.825, 3.269, 9.812], [1.676, 6.366, 5.911], [2.799, 5.191, 9.649], [5.982, 9.955, 12.195], [9.75, 2.982, 9.123], [4.261, 6.503, 5.514], [3.352, 9.482, 9.446], [6.687, 5.849, 12.697], [0.707, 5.04, 6.26], [8.759, 9.529, 10.562], [0.707, 1.94, 7.289], [8.878, 4.807, 13.554], [5.08, 1.998, 7.357], [4.744, 9.014, 11.608], [9.178, 4.798, 22.444], [5.372, 2.266, 19.463], [3.953, 7.759, 18.037], [3.927, 2.211, 23.55], [7.427, 2.212, 23.552], [7.398, 5.397, 18.201], [5.676, 6.16, 23.925], [2.203, 9.027, 18.501], [2.164, 10.276, 20.345], [5.674, 10.316, 20.344], [0.382, 5.366, 18.262], [9.199, 9.214, 18.523], [0.423, 8.934, 22.168], [9.18, 3.355, 23.974], [3.926, 8.933, 22.165], [5.938, 3.641, 16.487], [0.366, 8.038, 18.347], [3.931, 6.212, 21.966], [8.863, 9.804, 13.846], [10.368, 2.646, 18.663], [7.421, 8.932, 22.167], [9.171, 10.046, 22.452], [7.425, 6.213, 21.966], [9.172, 0.912, 23.924], [2.194, 5.106, 20.283], [0.465, 6.572, 19.856], [5.674, 10.05, 22.455], [7.431, 3.683, 22.158], [2.176, 3.353, 23.968], [0.59, 1.256, 19.863], [9.072, 4.696, 16.207], [5.89, 3.948, 18.456], [7.197, 0.026, 18.269], [0.427, 6.214, 21.965], [5.679, 4.8, 22.443], [5.675, 0.915, 23.931], [0.424, 7.457, 23.555], [9.142, 0.149, 20.144], [3.925, 7.458, 23.554], [2.277, 7.595, 19.969], [9.171, 8.601, 23.979], [5.77, 5.064, 20.314], [7.433, 9.821, 15.427], [9.182, 7.712, 20.164], [7.464, 6.622, 19.884], [0.425, 2.21, 23.548], [2.174, 6.158, 23.921], [3.929, 3.682, 22.156], [2.175, 0.911, 23.921], [0.423, 0.963, 21.965], [5.773, 9.115, 16.422], [7.244, 1.193, 19.817], [7.421, 7.457, 23.556], [4.149, 5.0, 18.298], [9.219, 4.226, 18.331], [2.174, 10.045, 22.45], [5.677, 9.065, 18.527], [3.93, 6.328, 19.802], [5.638, 7.601, 19.98], [5.684, 1.083, 12.046], [7.731, 2.907, 18.943], [2.341, 2.284, 19.664], [3.933, 0.963, 21.967], [2.175, 8.601, 23.977], [3.87, 1.035, 19.915], [9.175, 9.949, 16.608], [7.422, 0.963, 21.968], [0.427, 3.683, 22.154], [5.672, 8.604, 23.983], [2.179, 4.797, 22.443], [9.175, 6.16, 23.923], [5.678, 3.357, 23.969], [5.44, 2.297, 14.766], [7.399, 1.286, 14.975], [0.547, 8.378, 13.618], [2.126, 3.896, 18.015], [3.936, 10.328, 18.361], [9.156, 1.534, 13.531], [7.521, 8.02, 18.282], [1.623, 2.798, 11.761], [7.164, 5.939, 15.912], [8.556, 7.774, 15.232], [0.647, 0.004, 18.352], [3.934, 8.067, 15.756], [9.146, 5.105, 20.226], [0.724, 0.453, 16.073], [10.274, 2.91, 14.699], [0.757, 5.412, 14.688], [2.06, 6.374, 13.331]]}, "structure_after_r2SCAN": {"cell_angstrom": [10.5, 10.5, 29.0], "elements": "O O Si O O O O O O Si Si O Si Si Si O O O Si O O O Si O O O Si Si O O Si O O O Si O Si O O Si O O O O O Si O Si O Si Si O O Si Si Si O O O O O Si O O O O Si Si O O O O Hf O O Hf Hf O O Hf O O O Hf O O O O O O O O O Hf O O O Hf Hf O O Hf O Hf O O Hf O Hf O Hf O O O Hf O Hf Hf O O O O O Hf Hf O Hf Hf Hf Hf O O O O O O Hf O O O O Hf O O Pb O O Pb O Sm O Pb Pb O O Pb O Pb O O Sm", "tags": "01111011100000101111101111100001011011100010001001100011011011101101010121122121111122211211222211222111122221212111122222112112111111221122222211111111111111111", "positions_angstrom": [[4.499, 5.243, 7.841], [1.806, 2.592, 9.626], [5.403, 5.205, 12.074], [2.404, 9.822, 16.267], [2.305, 9.762, 11.947], [5.368, 9.921, 7.671], [4.164, 5.613, 13.03], [10.202, 9.563, 11.354], [8.768, 5.804, 10.858], [0.792, 3.009, 8.492], [7.914, 2.068, 6.217], [8.447, 5.785, 8.35], [2.76, 0.124, 5.477], [0.438, 2.083, 5.707], [9.232, 6.616, 9.524], [2.792, 8.955, 5.063], [1.238, 5.448, 11.705], [0.392, 6.583, 9.475], [9.344, 8.57, 13.894], [8.817, 8.21, 9.606], [7.402, 9.628, 11.329], [0.823, 3.657, 5.322], [3.31, 8.985, 10.915], [5.959, 1.103, 9.649], [8.925, 0.549, 9.761], [7.586, 2.672, 10.737], [10.017, 4.716, 14.741], [3.788, 9.513, 7.864], [1.086, 4.467, 7.773], [6.609, 2.054, 5.212], [2.963, 7.455, 5.894], [2.581, 7.486, 10.93], [4.731, 3.863, 5.587], [5.689, 3.581, 12.174], [4.387, 4.797, 9.415], [4.02, 1.155, 5.058], [1.719, 6.165, 10.329], [8.883, 7.5, 12.778], [6.202, 9.667, 13.727], [8.201, 5.135, 6.893], [9.337, 1.757, 5.464], [6.716, 5.608, 6.324], [10.018, 2.359, 11.428], [8.079, 3.522, 6.921], [2.84, 0.066, 7.096], [6.01, 0.874, 8.086], [5.223, 5.696, 10.514], [5.057, 2.26, 5.744], [9.622, 5.495, 6.123], [9.026, 2.146, 10.153], [5.926, 2.348, 10.825], [3.342, 8.028, 7.371], [1.396, 0.926, 5.016], [5.08, 5.308, 6.312], [0.784, 9.902, 12.509], [8.354, 6.033, 12.385], [7.493, 1.018, 7.408], [0.68, 0.809, 13.254], [4.843, 3.291, 9.861], [1.676, 6.366, 5.911], [2.82, 5.192, 9.686], [6.032, 10.012, 12.159], [9.724, 3.052, 9.023], [4.261, 6.503, 5.514], [3.36, 9.572, 9.437], [6.756, 5.962, 12.632], [0.707, 5.04, 6.26], [8.799, 9.597, 10.494], [0.707, 1.94, 7.289], [8.979, 4.95, 13.442], [5.08, 1.998, 7.357], [4.776, 9.072, 11.592], [9.309, 5.6, 22.256], [5.498, 3.008, 19.283], [4.081, 8.467, 17.953], [4.058, 3.013, 23.362], [7.558, 3.014, 23.364], [7.495, 6.136, 17.973], [5.807, 6.962, 23.737], [2.333, 9.758, 18.336], [2.294, 11.046, 20.165], [5.8, 11.084, 20.164], [0.478, 6.111, 18.059], [9.345, 9.947, 18.342], [0.554, 9.736, 21.98], [9.31, 4.158, 23.786], [4.057, 9.735, 21.978], [6.014, 4.204, 16.338], [0.506, 8.771, 18.158], [4.061, 7.014, 21.778], [8.843, 10.106, 13.691], [10.482, 3.392, 18.504], [7.552, 9.734, 21.979], [9.302, 10.848, 22.264], [7.555, 7.016, 21.778], [9.303, 1.714, 23.736], [2.316, 5.87, 20.086], [0.586, 7.322, 19.658], [5.805, 10.852, 22.267], [7.562, 4.485, 21.97], [2.306, 4.155, 23.78], [0.72, 1.989, 19.66], [9.109, 5.078, 16.065], [6.0, 4.679, 18.293], [7.311, 0.774, 18.062], [0.558, 7.016, 21.777], [5.81, 5.602, 22.255], [5.806, 1.717, 23.743], [0.554, 8.259, 23.367], [9.273, 0.908, 19.954], [4.056, 8.26, 23.366], [2.387, 8.358, 19.822], [9.302, 9.404, 23.791], [5.895, 5.824, 20.121], [7.49, 10.222, 15.358], [9.314, 8.479, 19.968], [7.589, 7.377, 19.68], [0.556, 3.012, 23.36], [2.305, 6.96, 23.733], [4.06, 4.484, 21.968], [2.306, 1.713, 23.734], [0.554, 1.765, 21.777], [5.786, 9.736, 16.326], [7.374, 1.926, 19.615], [7.552, 8.259, 23.368], [4.272, 5.74, 18.101], [9.326, 4.945, 18.174], [2.305, 10.847, 22.262], [5.786, 9.804, 18.406], [4.052, 7.082, 19.618], [5.773, 8.358, 19.855], [5.692, 1.131, 12.025], [7.844, 3.669, 18.817], [2.469, 3.03, 19.411], [4.063, 1.765, 21.779], [2.305, 9.403, 23.789], [3.987, 1.798, 19.727], [9.302, 10.569, 16.386], [7.553, 1.765, 21.78], [0.558, 4.485, 21.966], [5.803, 9.406, 23.796], [2.309, 5.599, 22.255], [9.306, 6.962, 23.735], [5.808, 4.16, 23.781], [5.367, 2.723, 14.745], [7.27, 1.633, 14.812], [0.52, 8.65, 13.628], [2.23, 4.661, 17.789], [4.053, 11.069, 18.189], [9.058, 1.896, 13.358], [7.631, 8.792, 18.129], [1.737, 2.92, 11.724], [7.166, 6.313, 15.623], [8.612, 8.203, 15.278], [0.771, 0.736, 18.151], [4.062, 8.584, 15.643], [9.261, 5.884, 20.047], [0.893, 1.023, 15.794], [10.307, 3.141, 14.672], [0.841, 5.613, 14.663], [2.197, 6.605, 13.314]]}, "notes_on_the_results": {"known_limit": "Where our DFT code holds a lanthanide's 4f shell in the core, it uses pslibrary's PAW files with an added f projector. That projector was set by agreement with VASP, so a repeat in VASP isn't wholly independent. "}, "run_times": ["melt and quench of 2 cells with the learned potential PET-MAD, 64 runs (161 atoms): 2,015 to 6,331 s each on 4 vCPUs (AMD EPYC, Intel Xeon).", "r²SCAN relaxation in our DFT code, 127 runs (161 atoms): 126 to 974 s each on 16 vCPUs (AMD EPYC, Intel Xeon).", "HSE06 single point in our DFT code, 4 runs (161 atoms): 677 to 1,255 s each on 16 vCPUs (AMD EPYC, Intel Xeon)."]}